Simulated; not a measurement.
{"formula": "NaTlMgF6", "space_group": "P4_2nm", "property": "band gap", "method": {"name": "HSE06, without phonons or spin–orbit coupling, but for the values that name the coupling", "program": "dft"}, "notes": ["The change that spin–orbit coupling makes to the gap is from HSE06 made self-consistent with it."], "structure": {"cell": {"a": 4.949, "c": 9.907}, "sites": [["Na", "2a", 0, 0, 0], ["Tl", "2a", 0, 0, 0.3324], ["Mg", "2a", 0, 0, 0.6672], ["F", "4c", 0.1833, 0.1833, 0.5112], ["F", "4c", 0.1914, 0.1914, 0.8161], ["F", "4c", 0.2144, 0.2144, 0.1733]], "relaxed_in": "r²SCAN", "starting_structure": "a calculated one from the Alexandria database"}, "values": {"band_gap_eV": 5.47, "gap_type": "indirect", "valence_top_at": "R", "conduction_bottom_at": "Γ", "least_direct_gap_eV": 5.57, "least_direct_gap_at": "Γ", "band_gap_with_spin_orbit_eV": 5.44, "least_direct_gap_with_spin_orbit_eV": 5.55}, "ground_state": {"method": "r²SCAN", "program": "dft", "energy_above_hull_meV_per_atom": 21, "band_gap_eV": 4.15, "band_gap_with_spin_orbit_eV": 4.12, "magnetic_order": "none"}, "notes_on_the_results": {"on_the_method": {"known_error": "In our tests on ten ionic halides to which it gave 4 to 6 eV, HSE06 was 1.1 to 2.6 eV narrower than the measured band gap."}}, "run_times": {"this_property": ["HSE06 single point (18 atoms, 32 k-points): 23 s on 16 vCPUs (Intel Xeon).", "HSE06 single point with band energies (18 atoms, 16 k-points, bands at 1 k-point): 39 s on 16 vCPUs (Intel Xeon).", "HSE06+SOC single point with band energies (18 atoms, 16 k-points, bands at 1 k-point): 32 s on 16 vCPUs (AMD EPYC).", "Together these used 25 vCPU-minutes."]}}